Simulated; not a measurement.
{"formula": "LaAgGa", "space_group": "C2/m", "property": "optical response and colour of a metal", "method": {"name": "r²SCAN", "program": "dft", "known_error": "In our tests on 21 metals, its reflectance near 633 nm missed the measured one by 4 percentage points in the median, but by 19 to 28 in copper, TiN and AuAl₂, and in an earlier test by 38 in VN."}, "notes": ["The spectrum is that of independent particles, without local fields or spin–orbit coupling. The free electrons' damping isn't calculated, but taken as 0.1 eV. The transitions between bands are smeared by 0.1 eV, and their lifetimes, which would smooth peaks and dips, are left out.", "A reflectance is a flat surface's at normal incidence, and the colour is that of its mirror reflection in daylight. They and ε are means over polarisations. The film is free-standing and has that mean ε, and the sunlight is AM1.5G. The sphere is far smaller than the wavelength, and a value for a range is a mean over photon energy.", "r²SCAN puts the filled d bands of Ag too high, so any transitions from them begin too low, in a true metal by some tenths of an eV. r²SCAN misplaces the f levels of La, so the transitions from or to them are unreliable.", "The lowest plasmon is taken as the first energy at which ε₁ rises through zero with an ε₂ under 2, or under 5 if that zero is sharp. The strongest peak of energy loss can lie far higher. Over 8 eV ε₁ often grazes zero, so the plasmon can be many eV wide, and another zero could have counted. Its energy hasn't been tested against measurement."], "caution": "The crystal's structure or ground state is in some doubt; see the notes after the results.", "values": {"unscreened_plasma_energy_of_free_electrons_eV": 3.39, "least_unscreened_plasma_energy_over_polarisations_eV": 2.71, "polarisation_of_plasmon_and_onset": "in the direction in which the crystal conducts best", "lowest_plasmon_eV": 11.87, "interband_onset_eV": null, "reflectance_percent": {"450 nm": 48, "550 nm": 55, "633 nm": 56, "650 nm": 55}, "permittivity_at_633_nm": {"ε1": -1.9, "ε2": 20}, "interband_ε2": {"0.5 eV": 56, "0.75 eV": 32, "1 eV": 27, "1.25 eV": 23, "1.5 eV": 21, "2 eV": 20, "3 eV": 7.9, "5 eV": 6.7}, "plasmonic_quality_−ε1/ε2_at_633_nm": 0.09, "colour_CIELAB": {"L*": 79, "a*": -1, "b*": 6, "C*": 6}, "sunlight_absorbed_by_an_opaque_piece_percent": 45, "daylight_through_a_10_nm_film_percent": 27, "width_of_hyperbolic_range_eV": 0.0, "absorption_of_a_small_sphere_in_water_um2_per_um3": {"400 to 700 nm": 21, "700 to 1350 nm": 6.1}, "mean_interband_ε2_from_800_to_2500_nm": 29}, "structure": {"cell": {"a": 10.749, "b": 4.712, "c": 7.751, "beta": 133}, "sites": [["La", "4i", 0.0274, 0, 0.2874], ["Ag", "4i", 0.3239, 0, 0.2799], ["Ga", "4i", 0.3436, 0, 0.886]], "relaxed_in": "r²SCAN", "starting_structure": "a calculated one from the Alexandria database"}, "ground_state": {"method": "r²SCAN", "program": "dft", "energy_above_hull_meV_per_atom": 31, "magnetic_order": "none"}, "notes_on_the_results": {"notes": ["The free electrons' plasma energy is 3.39 eV (3.8 at 13° from a, 3.6 along b and 2.7 at 30° from c). The plasmon is given for light polarised in the direction in which the crystal conducts best. That polarisation's ε₁ first rises through zero at 3.39 eV, but with an ε₂ of 7.4 that is too damped to count as a plasmon. The lowest zero that is sharp, or has little loss, is the plasmon at 11.87 eV.", "Up to 8 eV, the mean ε₂ of the transitions between bands has a local peak of 10 at 4.1 eV. For light polarised in the direction in which the crystal conducts best, the ε₂ of the transitions between bands is already over 1 at 0.3 eV, the lowest energy that is looked at, so no onset is given. A clear window, in which it stays under 1 just above the plasmon, is looked for only where the plasmon lies under 5 eV.", "At 633 nm, by axis, ε is −6.6 + 22i at 22° from a, −1.6 + 17i along b and 2.5 + 22i at 65° from c. Depending on the polarisation, the reflectance runs from 53 to 61%, a contrast of 8 points.", "The absorption of a small sphere of it in water has no strong, clear peak between 0.5 and 5 eV, but rises to 72 μm² per μm³ by 5 eV. The sphere's plasmon needs ε₁ near −3.5 and a small ε₂.", "From 0.62 eV to 2.04 eV, ε₁ is negative for one polarisation and positive for another, and that is the widest of several such stretches. But to count as hyperbolic it has to be larger in size than ε₂ in both, and no such range is 0.05 eV wide. Within that stretch it comes nearest at 0.80 eV, where ε is −18 + 38i at 28° from a and 12 + 25i at 15° from c.", "The remaining notes are on the crystal's structure and ground state.", "The crystal lies 31 meV per atom above another structure of this formula, one built by analogy with a form of CeAgGa, in space group Imm2."]}, "run_times": {"this_property": ["r²SCAN single point with independent-particle optics (6 atoms, 486 k-points, 109 bands, k·p interpolation between the k-points): 3.9 min on 4 vCPUs (Intel Xeon)."]}}